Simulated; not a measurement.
{"formula": "ScTi", "space_group": "Pmmn", "property": "altermagnetism and spin splitting", "method": {"name": "r²SCAN", "program": "dft", "known_error": "Its classing of a given order agreed with a second analysis for all 137 antiferromagnets in our tests, so it is as sure as the calculated order and structure."}, "notes": ["The remaining notes are on the crystal's structure and ground state.", "r²SCAN can give a metal moments that are too large, or that the real one lacks, and can choose the wrong order."], "caution": "The crystal's structure or ground state is in some doubt; see the notes after the results.", "values": {"is_altermagnet": false, "largest_spin_moment_within_a_sphere_μB": 0.85}, "structure": {"origin_choice": 2, "cell": {"a": 3.112, "b": 4.921, "c": 10.904}, "sites": [["Sc", "2a", 0.25, 0.25, 0.0559], ["Sc", "2b", 0.25, 0.75, 0.2246], ["Ti", "2a", 0.25, 0.25, 0.5314], ["Ti", "2b", 0.25, 0.75, 0.687]], "relaxed_in": "r²SCAN", "starting_structure": "a calculated one from the Open Quantum Materials Database"}, "ground_state": {"method": "r²SCAN", "program": "dft", "energy_above_hull_meV_per_atom": 78, "magnetic_order": "antiferromagnetic"}, "notes_on_the_results": {"notes": ["In the calculated order, spins are opposed in all of the Ti2–Ti2 pairs at 3.11 Å. An element's sites are numbered as they come in the structure. The real crystal's pattern can be another.", "It isn't an altermagnet, since a translation takes one spin's atoms to the other's, which makes the two spins' bands the same at every k-point. None of the orders that were searched is one.", "The remaining notes are on the crystal's structure and ground state.", "Another structure of this formula, one from OQMD in space group Pbcm, lies 23 meV per atom below the crystal.", "In its magnetic order, a distortion shifts atoms by up to 0.02 Å, which is averaged out in the structure that is given."]}}